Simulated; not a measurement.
{"formula": "C6H7K2NO9S", "space_group": "P-1", "property": "band gap under pressure", "method": {"name": "r²SCAN+rVV10, from cells of slightly less and more volume with the shape and atoms relaxed, at 0 K", "program": "dft", "known_error": "In our tests of r²SCAN on nine mostly stiff crystals without moments, the gap's dE/d ln V was on average 1.0 eV from the measured one and its dE/dP 7 meV per GPa, though a soft crystal's error per GPa can be many times that."}, "notes": ["The remaining notes are on the crystal's structure and ground state.", "The gap in r²SCAN+rVV10 is typically 20 to 30% too narrow, by our tests."], "caution": "Some of these results are doubtful; see the notes after them.", "values": {"gap_slope_with_pressure_meV_per_GPa": null, "gap_slope_with_log_volume_eV": null, "least_direct_gap_slope_with_log_volume_eV": null, "hydrostatic_bulk_modulus_GPa": 21.2}, "structure": {"cell": {"a": 6.906, "b": 7.328, "c": 12.307, "alpha": 105.8, "beta": 92.28, "gamma": 97.17}, "sites": [["K", "2i", 0.0765, 0.3024, 0.3629], ["K", "2i", 0.3074, 0.8145, 0.3608], ["C", "2i", 0.2332, 0.6599, 0.0278], ["C", "2i", 0.249, 0.7437, 0.9411], ["C", "2i", 0.2455, 0.4634, 0.0071], ["C", "2i", 0.2772, 0.6368, 0.8285], ["C", "2i", 0.2796, 0.3525, 0.8989], ["C", "2i", 0.2978, 0.4392, 0.8139], ["O", "2i", 0.0494, 0.3416, 0.5945], ["O", "2i", 0.0832, 0.0644, 0.6606], ["O", "2i", 0.2084, 0.4747, 0.1933], ["O", "2i", 0.2158, 0.198, 0.0719], ["O", "2i", 0.2842, 0.7119, 0.7464], ["O", "2i", 0.299, 0.1427, 0.5211], ["O", "2i", 0.3514, 0.3374, 0.7093], ["O", "2i", 0.3423, 0.6138, 0.5198], ["O", "2i", 0.3614, 0.0801, 0.2507], ["N", "2i", 0.2232, 0.3756, 0.0946], ["H", "2i", 0.2081, 0.7433, 0.1118], ["H", "2i", 0.2357, 0.894, 0.9556], ["H", "2i", 0.2948, 0.2026, 0.8834], ["H", "2i", 0.3227, 0.6257, 0.5999], ["H", "2i", 0.302, 0.1082, 0.1849], ["H", "2i", 0.4817, 0.6507, 0.519], ["H", "2i", 0.5022, 0.861, 0.7465], ["S", "2i", 0.1794, 0.2105, 0.6144]], "relaxed_in": "r²SCAN+rVV10", "starting_structure": "a measured one from the Crystallography Open Database"}, "ground_state": {"method": "r²SCAN+rVV10", "program": "dft", "energy_above_hull_meV_per_atom": 279, "band_gap_eV": 2.08, "magnetic_order": "none"}, "notes_on_the_results": {"notes": ["With 2% less and more volume (steps of 0.02 in ln V), and the shape and atoms relaxed, the pressure changes by +0.45 and −0.40 GPa, which is a bulk modulus of 21.2 GPa. Each 1% of volume changes a by 0.47%, b by 0.32% and c by 0.14%, and the angles too.", "The r²SCAN+rVV10 gap changes by −74 meV when squeezed and by +41 meV when stretched. Those make no single slope. The squeezed side alone gives a dE/d ln V of 3.72 eV and the stretched side 2.07, and neither counts as a result.", "The least direct gap changes by −74 meV when squeezed and by +64 meV when stretched. Those make no single slope. The squeezed side alone gives a dE/d ln V of 3.72 eV and the stretched side 3.22, and neither counts as a result."]}, "run_times": {"this_property": ["r²SCAN+rVV10 relaxation in a fixed cell, 11 runs (52 atoms, 72 k-points): from 51 s (6 steps) to 1.9 min (12 steps) on 16 vCPUs (AMD EPYC), summing to 16 min.", "r²SCAN+rVV10 single point with band energies, 3 runs (52 atoms): from 21 s (18 k-points, bands at 37 k-points) to 26 s (24 k-points, bands at 49 k-points) on 16 vCPUs (AMD EPYC), summing to 69 s.", "Together these used 4.5 vCPU-hours."]}}